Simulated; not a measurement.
{"formula": "FrLiCdTe2", "space_group": "I-4m2", "property": "relaxed structure and formation energy", "method": {"name": "r²SCAN+rVV10", "program": "dft", "known_error": "On compounds with a large volume per atom in our tests, it missed measured formation enthalpies by 0.06 eV per atom and volumes by 1.7% on average."}, "notes": ["A learned potential took the relaxation's first steps, and DFT finished it. No distortion of lower symmetry was looked for, except any that an order of spins or orbitals brings, so the crystal may be unstable against one.", "The values with spin–orbit coupling rest on a further run, with no atom moved. All the others leave it out.", "The hull is built from a list of measured and predicted phases of these elements, in the same method. Most of those were relaxed by a learned potential and then loosely by DFT, which in a few left the potential's cell as it was.", "Our list of phases has no other structure of this formula, so none was compared.", "Nearly all the compounds of Fr from which the hull is built are copies of like elements' compounds, so a missing competing phase is likelier than usual.", "Francium has no stable isotope, so this crystal is radioactive.", "The gap in r²SCAN+rVV10 is typically 20 to 30% too narrow, by our tests.", "With spin–orbit coupling a gap in r²SCAN+rVV10 is usually too narrow, so it needn't be nearer the real one than the gap without."], "values": {"formation_energy_eV_per_atom": -1.044, "energy_above_hull_meV_per_atom": 0, "band_gap_eV": 1.93, "gap_is_direct": true, "least_direct_gap_eV": 1.93, "density_g_per_cm3": 5.82, "volume_Å3_per_atom": 34.12, "magnetic_order": "none", "formation_energy_with_spin_orbit_eV_per_atom": -1.04, "band_gap_with_spin_orbit_eV": 1.65, "least_direct_gap_with_spin_orbit_eV": 1.65, "dimensions_of_bonding": 3, "is_polar": false, "nearest_neighbours_Å": {"Cd–Te": 2.86, "Li–Te": 2.86, "Fr–Te": 4.0}, "neighbours": {"Fr": "8 Te at 4.00 Å [FrTe₈ cube]", "Li": "4 Te at 2.86 Å and 4 Cd at 3.29 Å [LiTe₄ tetrahedron]", "Cd": "4 Te at 2.86 Å and 4 Li at 3.29 Å [CdTe₄ tetrahedron]", "Te": "2 Li at 2.86 Å, 2 Cd at 2.86 Å and 4 Fr at 4.00 Å"}, "lowest_mixture_of_other_formulas": [{"formula": "Fr2Cd3Te4", "space_group": "Ibam", "share_of_atoms": 0.45, "formation_energy_eV_per_atom": -0.849, "structure_is_by_analogy": true}, {"formula": "Li2Te", "space_group": "Fm-3m", "share_of_atoms": 0.3, "formation_energy_eV_per_atom": -1.178, "structure_is_from": "the Materials Project"}, {"formula": "Fr2CdTe2", "space_group": "Ibam", "share_of_atoms": 0.25, "formation_energy_eV_per_atom": -1.04, "structure_is_by_analogy": true}], "energy_above_that_mixture_meV_per_atom": -49}, "structure": {"cell": {"a": 4.649, "c": 15.787}, "sites": [["Fr", "2a", 0, 0, 0], ["Li", "2c", 0, 0.5, 0.25], ["Cd", "2d", 0, 0.5, 0.75], ["Te", "4e", 0, 0, 0.3551]], "relaxed_in": "r²SCAN+rVV10", "before_relaxation": {"source": "a guess, made by putting other elements into another crystal's structure, with its cell estimated from like compounds, by learned potentials and a fit to DFT's volumes", "space_group": "I-4m2", "cell": {"a": 4.7, "c": 15.944}, "sites": [["Fr", "2a", 0, 0, 0], ["Li", "2c", 0, 0.5, 0.25], ["Cd", "2d", 0, 0.5, 0.75], ["Te", "4e", 0, 0, 0.3551]]}}, "notes_on_the_results": {"notes": ["Through its 4 Te, Li shares edges with 4 Cd, and corners with 4 Li (Li–Te–Li 109°). Through its 4 Te, Cd shares edges with 4 Li, and corners with 4 Cd (Cd–Te–Cd 109°). That count leaves out Fr.", "The formation energy is relative to bcc Fr (a calculated form, as the solid has never been made), bcc Li, hcp Cd and trigonal Te.", "The relaxed crystal is itself among the listed phases, one built by analogy with a form of CsLiCdTe₂.", "No moments survive from a start with parallel spins.", "The band gap is direct, at Γ."]}, "run_times": {"relaxation_and_ground_state": ["The learned potential PET-MAD, first guess at the structure, which DFT may not use (5 atoms): 12 s on 4 vCPUs (AMD EPYC).", "r²SCAN+rVV10 single point, 3 runs (5 atoms): from 11 s (243 k-points) to 23 s (75 k-points, spin-polarised) on 4 vCPUs (AMD EPYC), summing to 45 s.", "r²SCAN+rVV10 relaxation (5 atoms, 75 k-points, 8 steps): 88 s on 4 vCPUs (Intel Xeon).", "r²SCAN+rVV10 single point with band energies, 2 runs (5 atoms, 75 k-points): 17 s (bands at 3 k-points) and 24 s (bands at 54 k-points) on 4 vCPUs (Intel Xeon).", "r²SCAN+rVV10+SOC single point with band energies (5 atoms, 36 k-points, bands at 8 k-points): 33 s on 4 vCPUs (AMD EPYC).", "r²SCAN+rVV10+SOC single point with band energies (5 atoms, 36 k-points, with a search for the band edges over many further k-points): 44 s on 16 vCPUs (Intel Xeon).", "Together these used 26 vCPU-minutes."]}}